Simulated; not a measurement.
{"formula": "SrAgAs", "space_group": "P6_3/mmc", "property": "refractive index and optical absorption", "method": {"name": "r²SCAN by independent particles, moved to HSE06's gap, without excitons, local fields, phonons or spin–orbit coupling", "program": "dft"}, "notes": ["Optical spectrum by independent particles, in the DFT code with r²SCAN, without excitons, local fields, phonons or spin–orbit coupling. Every transition is moved up by 0.26 eV, which makes the least direct gap 0.36 eV, as in HSE06. That is also its band gap."], "caution": "Some of these results are doubtful; see the notes after them.", "values": {"refractive_index_at_589_nm": null, "onset_of_direct_absorption_at_1_per_μm_eV": null}, "structure": {"cell": {"a": 4.537, "c": 8.382}, "sites": [["Sr", "2a", 0, 0, 0], ["Ag", "2c", "1/3", "2/3", 0.25], ["As", "2d", "1/3", "2/3", 0.75]], "relaxed_in": "r²SCAN", "starting_structure": "a calculated one from the Open Quantum Materials Database"}, "ground_state": {"method": "r²SCAN", "program": "dft", "energy_above_hull_meV_per_atom": 0, "magnetic_order": "none"}, "notes_on_the_results": {"notes": ["The unshifted direct gap is under 0.15 eV. The dipoles grow as one over that gap, and a shift doesn't shrink them, so the absorption near the edge can be far too high. So none of the figures in these notes is given as a value.", "The transition across r²SCAN's least direct gap, at Γ, is allowed: its Kane energy 2|p|²/m is 7.56 eV, as a mean over polarisations (11 across c and 0.00 along c). That is summed over the 2 transitions within about 0.03 eV of the lowest.", "Averaged over polarisations, absorption reaches 1 per μm (10⁴ cm⁻¹) at 0.37 eV, which is 0.01 eV above the band gap of 0.36 eV, and 10 per μm at 1.79 eV. At 589 nm (2.10 eV) it is 13 per μm.", "Some polarisation reaches 1 per μm at 0.36 eV, and at 2.05 eV all of them do, a spread of 1.69 eV. By axis, it is first reached at 0.36 eV across c and 2.05 eV along c.", "Up to 7 eV, the mean ε₂, smoothed by 0.1 eV, has a peak of 24 at 2.9 eV.", "With the ions held, the mean permittivity is 13.37 in the static limit, for a long-wave index of 3.66 and a birefringence of 1.001. At 589 nm the mean refractive index is 3.71 (3.79 across c and 3.60 along c), with a birefringence of 0.195. That photon's energy lies above the direct gap, so the index there is the real part of a complex one, and can change fast with the wavelength. The mean index rises by 0.7865 from 656 to 486 nm, for an Abbe number of 3.4, which doesn't count, since the crystal absorbs at or near those wavelengths.", "Sunlight (AM1.5G) offers 67.5 mA/cm² above the band gap of 0.36 eV, of which a film 500 nm thick on a mirror, with no reflection at its front, absorbs 66.2. With only the radiative loss of a perfect absorber with that gap, the film's efficiency would be 7.5%.", "The shift exceeds the gap that it corrects, so the strength of the absorption near the edge is uncertain.", "The remaining notes are on the crystal's structure and ground state.", "The crystal's relaxation began in space group P6_3mc with 6 atoms in the primitive cell, and ended within 0.03 Å of the higher symmetry of space group P6_3/mmc.", "Learned potentials relaxed some other structures of this formula and put them higher, and DFT didn't calculate them, so one may still be lower.", "In r²SCAN, a gap as narrow as this crystal's is often half the real one, or less."], "on_the_method": {"known_error": "Our tests don't cover a spectrum that fails its checks."}}, "run_times": {"this_property": ["HSE06 single point (6 atoms, 144 k-points): 13 s on 16 vCPUs (AMD EPYC).", "HSE06 single point with band energies, 2 runs (6 atoms, 144 k-points, bands at 3 k-points): 23 to 26 s each on 16 vCPUs (AMD EPYC).", "r²SCAN single point with independent-particle optics (6 atoms, 320 k-points, 82 bands, k·p interpolation between the k-points): 39 s on 4 vCPUs (AMD EPYC).", "r²SCAN single point with independent-particle optics (6 atoms, 320 k-points, 1 k-point for the optics, 19 empty bands): 10 s on 4 vCPUs (AMD EPYC).", "Together these used 20 vCPU-minutes."]}}